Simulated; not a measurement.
{"formula": "Cu5Zn4", "space_group": "I4/mmm", "property": "electric field gradients and quadrupole couplings", "method": {"name": "r²SCAN", "program": "dft", "known_error": "In our tests on 74 crystals, 83 quadrupole couplings of various elements lay typically 10% from the measured ones, and within 25% four times in five, though small ones can be far off."}, "notes": ["The gradients are for atoms at rest. Vzz is the tensor's principal value of largest size. A coupling is the size of eQVzz/h, for the isotope's tabulated quadrupole moment Q (Stone, IAEA, INDC(NDS)-0833, 2021). A site's number counts its element's sites in the structure's order."], "caution": "Some of these results are doubtful; see the notes after them.", "structure": {"cell": {"a": 7.834, "c": 3.619}, "sites": [["Cu", "2a", 0, 0, 0], ["Cu", "8i", 0.3355, 0, 0], ["Zn", "8h", 0.3334, 0.3334, 0]], "relaxed_in": "r²SCAN", "starting_structure": "a calculated one from the Alexandria database"}, "values": {"sites": {"Cu1": {"Vzz_1e21_V_per_m2": 1.69, "asymmetry": 0.0, "Vzz_axis": "along c", "isotope": "63Cu", "quadrupole_coupling_size_MHz": 8.98, "highest_NQR_line_MHz": 4.49}, "Cu2": {"Vzz_1e21_V_per_m2": -1.08, "asymmetry": 0.8, "Vzz_axis": "at right angles to c (towards a neighbouring Cu)", "isotope": "63Cu", "quadrupole_coupling_size_MHz": 5.73, "highest_NQR_line_MHz": 3.16}, "Zn": {"Vzz_1e21_V_per_m2": 0.6, "asymmetry": 0.76, "isotope": "67Zn", "quadrupole_coupling_size_MHz": 1.77, "highest_NQR_line_MHz": 0.487}}}, "ground_state": {"method": "r²SCAN", "program": "dft", "energy_above_hull_meV_per_atom": 19, "magnetic_order": "none"}, "notes_on_the_results": {"notes": ["At Cu2, a coarser mesh of k-points changes the gradient by 5%.", "By Löwdin's projections, Cu1's d orbitals hold 9.82 electrons, and dxy + dx²−y² − (dxz + dyz)/2 − dz² is +0.01, with z along the axis of Vzz; Cu2's d orbitals hold 9.82 electrons, and dxy + dx²−y² − (dxz + dyz)/2 − dz² is 0.00, with z along the axis of Vzz. These counts move charge from anions to cations, so they compare only between sites with like neighbours, and to about 0.03 electron. A positive imbalance makes Vzz more positive, but uneven p orbitals, which aren't counted, often outweigh it.", "At Zn, a coarser mesh of k-points may change the gradient by up to a quarter, or by 0.04 × 10²¹ V/m² where it is small.", "Where the asymmetry is near 1, Vzz's sign and axis say little."]}, "run_times": {"this_property": ["r²SCAN single point with electric field gradients (9 atoms, 3,993 k-points): 20 s on 16 vCPUs (AMD EPYC).", "r²SCAN single point with electric field gradients (9 atoms, 1,536 k-points): 44 s on 4 vCPUs (Intel Xeon).", "r²SCAN single point (9 atoms, 1,029 k-points): 36 s on 4 vCPUs (Intel Xeon).", "Together these used 11 vCPU-minutes."]}}